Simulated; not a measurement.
{"formula": "Cs2CaPd3F12", "space_group": "R-3m", "property": "orbital make-up of the electronic states", "method": {"name": "r²SCAN, with Löwdin's projections of the states", "program": "our DFT code", "known_error": "In our tests on 61 crystals, our DFT code and VASP agreed within 0.05 eV on a centre and 1 point on a share nine times in ten, but another choice of orbitals often changes a share by 10 to 60% of itself, and typically moves a centre by 0.1 eV, or by 0.3 for an early metal's d and 0.7 for a metal's p."}, "notes": ["Our DFT code projects the states on free atoms' orbitals, made orthogonal by Löwdin's method, and our own script averages over energy, so counts and shares are approximate.", "A shell's centre is the mean energy of the middle 80% of its filled states, over all its element's atoms, and its marks are the means around their 10% and 90% points. Its count includes its share of the bonds, so a formally empty shell has one too.", "What a shell has below the lowest energy that is counted, as in the 2s bands of N, O and F, is left out, so its count can be short.", "Energies are from the Fermi level, and states are counted down to −12 eV, or −17 for Cs 5p. A shell may have gaps between its marks, so its centre is a mean and needn't be a level. Weight in a distant band can pull a mark far out, and the centre too.", "Densities of states are of both spins, and are converged to about 5%, except beside narrow peaks and in dips. Those at the Fermi level are averaged over about 0.1 eV, so beside a steep edge they take in its tail.", "The empty d shell of Cs isn't projected on, though those of Ca, Sr and Ba are. So the other atoms' figures take in part of that weight, and can read up to about a fifth higher than they would beside one of those three.", "The rest of the states lies in shells that aren't named, such as most elements' outer s, or in no orbital, as between the atoms. Most metals' empty p shells aren't projected on, so their neighbours' counts and shares take in part of that weight.", "The empty d shell of Ca is projected on for the shares, and not for the counts.", "The d shell of Ca is wide enough to take in part of the neighbours' states, so its weight at the Fermi level can be too high.", "These states are calculated without spin–orbit coupling, which would split Cs 5p.", "The remaining notes are on the crystal's structure and ground state.", "Without a U, r²SCAN can turn an insulating oxide or halide with moments into a metal.", "r²SCAN can give a metal moments that are too large, or that the real one lacks, and can choose the wrong order."], "caution": "The crystal's structure or ground state is in some doubt; see the notes after the results.", "values": {"filled_shells": {"Cs 5p": {"electrons_per_atom": 6.0, "centre_eV": -7.45, "lower_mark_eV": -7.6, "upper_mark_eV": -6.9}, "Pd 4d": {"electrons_per_atom": 8.0, "centre_eV": -3.09, "lower_mark_eV": -6.4, "upper_mark_eV": -1.0}, "F 2p": {"electrons_per_atom": 5.6, "centre_eV": -4.49, "lower_mark_eV": -6.3, "upper_mark_eV": -2.6}}, "states_at_the_fermi_level_per_eV_per_atom": 0.055, "mean_states_per_eV_per_atom_in_ranges_from_the_fermi_level": {"−1.5 to 0 eV": 0.28, "−0.3 to 0 eV": 0.16, "0 to 0.3 eV": 0.059, "0 to 1.5 eV": 0.19}, "shares_at_the_fermi_level_percent": {"Pd 4d": 56, "F 2p": 39, "Ca 3d": 1, "the rest": 4}, "states_at_the_fermi_level_per_eV_per_atom_of_its_element": {"Ca 3d": 0.005, "Pd 4d": 0.19, "F 2p": 0.032}}, "structure": {"cell": {"a": 7.823, "c": 18.304}, "sites": [["Cs", "6c", 0, 0, 0.3813], ["Ca", "3a", 0, 0, 0], ["Pd", "9d", 0.5, 0, 0.5], ["F", "18h", 0.1326, 0.8674, 0.1796], ["F", "18h", 0.1462, 0.8538, 0.9417]], "relaxed_in": "r²SCAN", "starting_structure": "a calculated one from the Alexandria database"}, "ground_state": {"method": "r²SCAN", "program": "our DFT code", "energy_above_hull_meV_per_atom": 50, "magnetic_order": "antiferromagnetic", "kind_of_order_is_decided_in_this_method": false}, "notes_on_the_results": {"notes": ["Within 1.5 eV of the Fermi level the density of states, per eV and atom and averaged over about 0.1 eV, is highest (0.87) at the lower end of that range. Within 1.5 eV of the Fermi level it is lowest (0.055) at the Fermi level.", "The remaining notes are on the crystal's structure and ground state.", "The magnetic order is undecided, since the lowest states are too close to rank with confidence.", "In its magnetic order, a distortion strains the crystal by up to 2.7% and shifts atoms by up to 0.10 Å, which is averaged out in the structure that is given."]}, "run_times": {"this_property": ["Our DFT code, r²SCAN single point with density of states, 2 runs (36 atoms, 6×6×6 k-mesh, 10×10×10 k-mesh for the density of states, spin-polarised): 5.3 to 12 min each on 16 vCPUs (Intel Xeon).", "Of these, the runs added for the analysis of the shells (methods run: r²SCAN) used 3.2 vCPU-hours.", "Of these, the runs added for the analysis of the Fermi level (methods run: r²SCAN) used 86 vCPU-minutes.", "A calculation may also rest on runs that weren't added for it."]}}